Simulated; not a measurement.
{"formula": "Tb(HSeO3)(SeO3)·2H2O", "space_group": "P2_12_12_1", "property": "band gap", "method": {"name": "HSE06, without phonons or spin–orbit coupling", "program": "our DFT code"}, "notes": ["HSE06's band edges were sought on its k-mesh, at points where the ground state's bands lie at or near their edges, and where its own levels pointed to a narrower gap. So a place that symmetry doesn't fix is usually taken from those bands, and is only rough.", "Real 4f levels can lie within the gap, and absorb light below it.", "Coordinates of k are in the reciprocal axes of the conventional cell.", "The remaining notes are on the crystal's structure and ground state.", "Tb is calculated as trivalent, with its 4f electrons held in the core, so their moment and levels are left out. Its PAW file is pslibrary's, regenerated with an added f projector that was set by agreement with VASP."], "values": {"band_gap_eV": 6.15, "gap_type": "indirect", "valence_top_at": "zone-boundary point k = (0, 0, 0.5)", "conduction_bottom_at": "near k = (0, 0.42, 0)", "least_direct_gap_eV": 6.26, "least_direct_gap_at": "Γ"}, "structure": {"cell": {"a": 6.574, "b": 6.891, "c": 15.917}, "sites": [["Tb", "4a", 0.1234, 0.1175, 0.2839], ["H", "4a", 0.0237, 0.4265, 0.4022], ["H", "4a", -0.1897, 0.6686, 0.549], ["H", "4a", 0.046, 0.2524, 0.604], ["H", "4a", 0.1042, 0.2585, 0.4633], ["H", "4a", 0.1806, 0.0754, 0.5835], ["Se", "4a", 0.1303, 0.3238, 0.0754], ["Se", "4a", 0.153, 0.3778, 0.7731], ["O", "4a", 0.0315, 0.8885, 0.8006], ["O", "4a", 0.1039, 0.9067, 0.4011], ["O", "4a", 0.0617, 0.2083, 0.9804], ["O", "4a", 0.1076, 0.3098, 0.4049], ["O", "4a", 0.0858, 0.1666, 0.5582], ["O", "4a", 0.1462, 0.1206, 0.1358], ["O", "4a", 0.1922, 0.7989, 0.2339], ["O", "4a", 0.187, 0.4397, 0.2408]], "relaxed_in": "r²SCAN+rVV10", "starting_structure": "a calculated one from the Materials Project"}, "ground_state": {"method": "r²SCAN+rVV10", "program": "our DFT code", "energy_above_hull_meV_per_atom": 0, "band_gap_eV": 5.06, "magnetic_order_without_4f_moments": "none"}, "notes_on_the_results": {"notes": ["The remaining notes are on the crystal's structure and ground state.", "Tb's filled 4f level can really lie above the anions' bands, and narrow the gap greatly. Tb₂O₃'s measured optical gap is 3.8 eV (quoted by Gillen et al., arXiv:1208.0503), while in our test HSE06 gave 5.1 with Tb's 4f shell frozen."], "on_the_method": {"known_error": "In our tests on 19 crystals other than halides to which it gave over 6 eV, HSE06 missed the measured gap, mostly an edge of absorption, by 0.65 eV on average, and was usually too narrow."}}, "run_times": {"this_property": ["Our DFT code, HSE06 single point with band energies (64 atoms, 8 k-points, bands at 7 k-points): 6.2 min on 32 vCPUs (AMD EPYC)."]}}